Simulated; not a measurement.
{"formula": "Ni4PtSe8", "space_group": "C2/m", "property": "altermagnetism and spin splitting", "method": {"name": "r²SCAN", "program": "dft", "known_error": "Its classing of a given order agreed with a second analysis for all 137 antiferromagnets in our tests, so it is as sure as the calculated order and structure."}, "notes": ["The values leave out spin–orbit coupling."], "caution": "The crystal's structure or ground state is in some doubt; see the notes after the results.", "structure": {"cell": {"a": 11.01, "b": 7.125, "c": 8.183, "beta": 130.76}, "sites": [["Ni", "4g", 0, 0.2668, 0], ["Ni", "4i", 0.2655, 0, 0.512], ["Pt", "2c", 0, 0, 0.5], ["Se", "4i", 0.0197, 0, 0.8311], ["Se", "4i", 0.4652, 0, 0.1699], ["Se", "8j", 0.2193, 0.251, 0.6725]], "relaxed_in": "r²SCAN", "starting_structure": "a calculated one from the Alexandria database"}, "values": {"is_altermagnet": false, "largest_spin_moment_within_a_sphere_μB": 0.26}, "ground_state": {"method": "r²SCAN", "program": "dft", "energy_above_hull_meV_per_atom": 82, "magnetic_order": "antiferromagnetic", "kind_of_order_is_decided_in_this_method": false}, "notes_on_the_results": {"notes": ["In the calculated order, spins are opposed in all of the Ni1–Ni1 pairs at 3.32 Å and in all at 3.80 Å. An element's sites are numbered as they come in the structure. The real crystal's pattern can be another.", "It isn't an altermagnet, since an inversion takes one spin's atoms to the other's, which makes the two spins' bands the same at every k-point. None of the orders that were searched is one.", "The remaining notes are on the crystal's structure and ground state.", "The magnetic order is undecided, since the lowest states are too close to rank with confidence. DFT often gives a metal weak moments that the real one lacks, so this one's may not be real."]}}